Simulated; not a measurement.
{"formula": "Ta3Ru2Pt", "space_group": "Cmmm", "property": "orbital make-up of the electronic states", "method": {"name": "r²SCAN, with Löwdin's projections of the states", "program": "our DFT code", "known_error": "In our tests on 61 crystals, our DFT code and VASP agreed within 0.05 eV on a centre and 1 point on a share nine times in ten, but another choice of orbitals often changes a share by 10 to 60% of itself, and typically moves a centre by 0.1 eV, or by 0.3 for an early metal's d and 0.7 for a metal's p."}, "notes": ["Our DFT code projects the states on free atoms' orbitals, made orthogonal by Löwdin's method, and our own script averages over energy, so counts and shares are approximate.", "A shell's centre is the mean energy of the middle 80% of its filled states, over all its element's atoms, and its marks are the means around their 10% and 90% points. Its count includes its share of the bonds, so a formally empty shell has one too.", "Energies are from the Fermi level, and states are counted down to −12 eV, or −17 for Ta 5d. A shell may have gaps between its marks, so its centre is a mean and needn't be a level. Weight in a distant band can pull a mark far out, and the centre too.", "Densities of states are of both spins, and are converged to about 5%, except beside narrow peaks and in dips. Those at the Fermi level are averaged over about 0.1 eV, so beside a steep edge they take in its tail.", "The rest of the states lies in shells that aren't named, such as most elements' outer s, or in no orbital, as between the atoms. Most metals' empty p shells aren't projected on, so their neighbours' counts and shares take in part of that weight.", "These states are calculated without spin–orbit coupling, which would split Pt 5d and Ta 5d."], "structure": {"cell": {"a": 4.147, "b": 12.46, "c": 7.402}, "sites": [["Ta", "4k", 0, 0, 0.2418], ["Ta", "8n", 0, 0.3345, 0.2366], ["Ru", "2b", 0.5, 0, 0], ["Ru", "2c", 0.5, 0, 0.5], ["Ru", "4i", 0, 0.1668, 0], ["Pt", "4j", 0, 0.1681, 0.5]], "relaxed_in": "r²SCAN", "starting_structure": "a calculated one from the Alexandria database"}, "values": {"filled_shells": {"Ta 5d": {"electrons_per_atom": 3.9, "centre_eV": -2.9, "lower_mark_eV": -5.5, "upper_mark_eV": -0.4}, "Ru 4d": {"electrons_per_atom": 7.3, "centre_eV": -2.92, "lower_mark_eV": -5.0, "upper_mark_eV": -1.0}, "Pt 5d": {"electrons_per_atom": 8.8, "centre_eV": -4.27, "lower_mark_eV": -5.9, "upper_mark_eV": -1.9}}, "states_at_the_fermi_level_per_eV_per_atom": 0.79, "mean_states_per_eV_per_atom_in_ranges_from_the_fermi_level": {"−1.5 to 0 eV": 0.78, "−0.3 to 0 eV": 0.79, "0 to 0.3 eV": 0.71, "0 to 1.5 eV": 0.72}, "shares_at_the_fermi_level_percent": {"Ta 5d": 59, "Ru 4d": 25, "Pt 5d": 6, "the rest": 9}, "states_at_the_fermi_level_per_eV_per_atom_of_its_element": {"Ta 5d": 0.93, "Ru 4d": 0.6, "Pt 5d": 0.3}}, "ground_state": {"method": "r²SCAN", "program": "our DFT code", "energy_above_hull_meV_per_atom": 97, "magnetic_order": "none"}, "notes_on_the_results": {"notes": ["Within 1.5 eV of the Fermi level the density of states, per eV and atom and averaged over about 0.1 eV, is highest (0.93) at −0.55 eV. Within 1.5 eV of the Fermi level it is lowest (0.60) at +1.30 eV."]}, "run_times": {"this_property": ["Our DFT code, r²SCAN single point with density of states (12 atoms, 405 k-points, 2,601-point k-mesh for the density of states): 56 s on 16 vCPUs (Intel Xeon)."]}}